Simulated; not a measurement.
{"property": "adsorption energy", "adsorbate": "SiH3(NMe2)", "adsorbate_name": "(dimethylamino)silane", "adsorbate_formula": "C2H9NSi", "surface": "bare CoSi₂(111), ending in a Si–Co–Si trilayer", "series": ["Adsorption of the dimethylaminosilanes on bare CoSi₂(111), ending in a Si–Co–Si trilayer, changing the number of amino groups", "Adsorption of the monoaminosilanes on bare CoSi₂(111), ending in a Si–Co–Si trilayer, changing the amino group", "Adsorption of SiH3(NMe2) on bare silicides and aluminides, changing the compound"], "definition": "The energy of the slab with one adsorbate, less those of the relaxed clean slab and the free adsorbate, so that a negative one means binding. It has no zero-point, thermal or spin–orbit term.", "method": "Plane-wave PAW DFT, with a dipole correction and Gaussian smearing of 0.2 eV, extrapolated to none. r²SCAN+rVV10 relaxed the slabs at a cutoff of 570 eV with a shifted 3×3 mesh. rev-vdW-DF2 and vdW-DF2 each relaxed the lowest structure and its references again, with no search of its own (so a looser form may be lower in it) and with the slab scaled to its own lattice, at 510 eV (570 for vdW-DF2). The free adsorbate is in a box, at Γ with 0.01 eV of smearing, relaxed from a conformer that the learned potential OrbMol chose. The DFT code's cutoffs are the middle of a smooth edge, and its single points have its search for lower electronic states. The slab's runs have no spin.", "slab": "The slab was cut from the bulk crystal, with 3 Si–Co–Si trilayers. The lowest is held at the bulk's places. Its cell has 54 Si and 27 Co, and one adsorbate on one side, which is 0.91 per nm².", "search": "The learned potential PET-MAD with D3 and another learned potential proposed poses from 240 starts and 48 further moves. DFT took a few steps in 12 trials, and went on to relax 4. The search was for the whole molecule, and didn't look for its reactions, whose products may lie much lower. Starts were put in contact, so a barrier may lie between the gas and a structure here.", "known_errors": "This sort of face wasn't checked against measurements. On others r²SCAN+rVV10 mostly bound small adsorbates too strongly, with mean errors of 23% for atoms, radicals and CO on bare metals, 31% for other molecules there and 41% on bare conducting compounds. Against the RPA on its own structures, on Cu, Ru, Mo and TiN, r²SCAN+rVV10 bound molecules more strongly by 0.42 eV on average (44%, in 38 cases), and atoms and radicals by 0.45 eV (12%, in 17). rev-vdW-DF2 did so by 21% and 13%. In 70 random cases, two searches that were at least as thorough as this one differed by over 0.05 eV in five (by up to 1.2 eV, or about 50%), and in a sixth only one of them found a minimum with the molecule whole. So a lower structure is missed in a few per cent or more. In 25 cases, 1.3 to 2 times the area moved the energy by 0.02 eV on average (1%), and 0.19 at most. On ten metallic faces two more held layers moved CO's and O's energies by 0.06 eV on average (2%), and by 0.13 at most.", "adsorption_energy_eV": {"r²SCAN+rVV10": -1.19, "rev-vdW-DF2": -1.02, "vdW-DF2": -0.54}, "agreement": "The 3 functionals agree on the sign. They span 0.65 eV, or 55% of r²SCAN+rVV10's value.", "lower_product_from_another_start": {"about": "So in r²SCAN+rVV10 the whole adsorbate is at best metastable. The barrier to this wasn't calculated and may be high, and other products may lie lower.", "binding": "It is split into C2H8NSi (bonded to the surface's Co and Si) and H (bonded to the surface's Co and Si). Within the adsorbate 1 Si–H bond opened.", "energy_from_the_same_zero_eV": {"r²SCAN+rVV10": -2.77, "rev-vdW-DF2": -2.31, "vdW-DF2": -0.97}}, "log10_of_the_desorption_rate_per_s": {"about": "Only an estimate, which takes the binding energy for the barrier. Its prefactor of 1e16 per second is assumed, and could be off by two or three powers of ten. Each 0.1 eV of error in the energy is about another, and r²SCAN+rVV10 mostly binds too strongly, so the true rate is probably higher, and may lie outside the range. A reaction may come first.", "150 °C": {"r²SCAN+rVV10": 2, "range_over_the_functionals": [2, 10]}, "300 °C": {"r²SCAN+rVV10": 6, "range_over_the_functionals": [6, 11]}}, "in_r²SCAN+rVV10": {"geometry": {"about": "A bond here is a distance within 0.4 Å of the sum of two covalent radii, or 0.3 Å with H.", "binding": "Its N is bonded to 1 Si of the surface.", "bonds_to_the_surface": {"adsorbate N (which had bonds to 2 C and 1 Si) to surface Si": {"ang": [2.01], "bond_index_ICOBI": [0.51]}}, "height_of_its_lowest_N_over_the_outermost_Si_ang": 2.11, "its_most_changed_bonds_free_and_adsorbed_ang": {"Si–N": [[1.717, 1.824]], "C–N": [[1.45, 1.495], [1.45, 1.494]], "Si–H": [[1.483, 1.472], [1.483, 1.473], [1.496, 1.486]]}, "angles_free_and_adsorbed_deg": {"at its bonded N": [[112.9, 120.3, 120.3], [106.5, 108.1, 108.2]]}, "largest_move_in_the_slab_but_for_H_ang": {"Si": 0.08}, "shortest_distance_to_its_periodic_images_ang": 7.04}, "parts_of_the_energy_eV": {"straining_the_slab": 0.08, "straining_the_adsorbate": 0.35, "joining_the_two_in_those_shapes": -1.62}, "rVV10's_term_within_the_whole_eV": -0.45, "bader_charges_e": {"net_on_the_adsorbate's_atoms": -0.06, "at_its_closest_bonds_before_and_after": {"adsorbate N (which had bonds to 2 C and 1 Si)": [-1.54, -1.6], "surface Si": [0.41, 0.81]}}, "dipole_of_the_free_adsorbate_debye": 1.03, "work_function_clean_and_covered_eV": [5.33, 4.06], "other_relaxed_structures": [{"binding": "Its H is near enough to the surface's Si for a long or partial bond.", "closest_bonds": ["adsorbate H (which had bonds to 1 Si) to surface Si, 1.75 Å"], "energy_from_the_same_zero_eV": -0.58}], "structure": {"about": "In Å, from the slab's nearest atom, with z along the outward normal.", "cell_ang": [[11.259, 0.0, 0.0], [-5.629, 9.75, 0.0], [0.0, 0.0, 29.0]], "adsorbate": ["Si 1.00 -1.26 2.76", "H 2.33 -1.18 2.13", "H 0.32 -2.56 2.67", "H 1.07 -0.83 4.18", "C -1.47 -0.27 2.50", "N -0.08 0.01 2.01", "C 0.33 1.35 2.54", "H -2.11 0.57 2.24", "H -1.45 -0.40 3.59", "H -1.85 -1.18 2.03", "H -0.24 2.12 2.03", "H 0.14 1.39 3.61", "H 1.39 1.50 2.34"], "nearest_atoms_of_the_slab": ["Si 0.00 0.00 0.00", "Si 3.76 0.01 -0.12", "Si -1.87 3.25 -0.11", "Si -3.76 0.01 -0.14", "Si -1.86 -3.25 -0.11", "Si 1.90 3.26 -0.12", "Co -1.86 1.09 -0.80", "Si 1.89 -3.25 -0.14", "Co 1.88 1.08 -0.77", "Co 3.78 -2.17 -0.76", "Co 0.02 -2.15 -0.77", "Co -3.74 -2.16 -0.74", "Si -1.86 -1.08 -1.51", "Co 0.01 4.34 -0.73", "Si 0.02 2.18 -1.51", "Si 1.90 -1.08 -1.51"]}}, "as_the_other_functionals_relaxed_it": {"rev-vdW-DF2": {"lattice_longer_by_percent": 0.8, "bond_from_its_N_to_Si_ang": 2.05}, "vdW-DF2": {"lattice_longer_by_percent": 3.1, "binding": "No atom of it is within bonding distance of the surface, and it has no ordinary hydrogen bond.", "distance_from_its_N_to_Si_ang": 2.84}}, "orbital_levels_from_the_vacuum_eV": {"about": "An empty level within 1.2 eV of the vacuum is left out.", "r²SCAN+rVV10": {"free_adsorbate": {"highest_filled": -5.36}}}, "runs_below": "They are those on the slab with its adsorbate, and any that ran out of memory. The references' had like inputs, and are left out with their warnings. The first steps were stopped after six on purpose, which the DFT code can call a failure.", "run_times": ["relaxations with a learned potential, and not DFT (94 atoms): 38 s on one shared H100.", "search for poses with the learned potential PET-MAD-S 1.6.0 and D3 (94 atoms): 1,126 s on 16 vCPUs (Intel Xeon).", "r²SCAN+rVV10 first steps from several poses in the DFT code, 4 runs (94 atoms): 1,154 to 2,164 s each on 8 vCPUs (AMD EPYC, Intel Xeon).", "r²SCAN+rVV10 relaxation, 4 runs (94 atoms): 293 to 2,305 s each on 8 vCPUs (AMD EPYC, Intel Xeon).", "r²SCAN+rVV10 single point, 3 runs (94 atoms): 305 to 581 s each on 8 vCPUs (AMD EPYC).", "rev-vdW-DF2 relaxation, 2 runs (94 atoms): 160 to 514 s each on 8 vCPUs (AMD EPYC, Intel Xeon).", "rev-vdW-DF2 single point, 2 runs (94 atoms): 287 to 327 s each on 8 vCPUs (Intel Xeon).", "vdW-DF2 relaxation, 2 runs (94 atoms): 404 to 1,442 s each on 8 vCPUs (AMD EPYC, Intel Xeon).", "vdW-DF2 single point, 2 runs (94 atoms): 89 to 176 s each on 8 vCPUs (AMD EPYC, Intel Xeon)."]}